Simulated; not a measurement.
{"formula": "Ba8Zr3Sb4O24", "space_group": "I4/mmm", "property": "spin–orbit splittings at the band edges", "method": {"name": "r²SCAN with spin–orbit coupling", "program": "dft", "known_error": "In our tests on 11 semiconductors with no atom heavier than tellurium, r²SCAN's split-off energies were typically 5% under the measured ones (in Carrier and Wei, arXiv:cond-mat/0403409), while its gaps are usually too narrow, and its spin splittings have had only one test against measurement (Sakano et al., arXiv:1205.3005)."}, "notes": ["The bands, and so the gap, were made self-consistent with spin–orbit coupling, with no atom moved.", "The crystal has an inversion, which with time reversal keeps every level twofold, so no band's spins are split.", "Coordinates of k are in the reciprocal axes of the conventional cell.", "The remaining notes are on the crystal's structure and ground state.", "The gap in r²SCAN is typically 20 to 30% too narrow, by our tests."], "values": {"r²SCAN_gap_without_the_coupling_eV": 4.01, "r²SCAN_gap_with_the_coupling_eV": 4.02, "valence_top_at": "zone-boundary point k = (0, 0, 1)", "conduction_bottom_at": "zone-boundary point k = (0, 0, 1)", "valence_spin_splitting_meV": 0, "valence_spin_splitting_coefficient_α_eV_Å": 0, "conduction_spin_splitting_meV": 0, "conduction_spin_splitting_coefficient_α_eV_Å": 0}, "structure": {"cell": {"a": 8.278, "c": 16.678}, "sites": [["Ba", "16m", 0.2332, 0.2332, 0.3819], ["Zr", "2a", 0, 0, 0], ["Zr", "4d", 0, 0.5, 0.25], ["Sb", "4c", 0, 0.5, 0], ["Sb", "4e", 0, 0, 0.2426], ["O", "4e", 0, 0, 0.1251], ["O", "4e", 0, 0, 0.3576], ["O", "8g", 0, 0.5, 0.1237], ["O", "8i", 0.2528, 0, 0], ["O", "8j", 0.2295, 0.5, 0], ["O", "16n", 0, 0.2458, 0.2438]], "relaxed_in": "r²SCAN", "starting_structure": "a calculated one from the Materials Project"}, "ground_state": {"method": "r²SCAN", "program": "dft", "energy_above_hull_meV_per_atom": 0, "magnetic_order": "none"}, "notes_on_the_results": {"notes": ["Without the coupling, neither edge is a threefold level that lies clear of the other bands, so no split-off energy is given."]}, "run_times": {"this_property": ["r²SCAN+SOC single point with band energies (39 atoms, 16 k-points, with a search for the band edges over many further k-points): 58 s on 16 vCPUs (AMD EPYC)."]}}